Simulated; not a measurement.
{"property": "adsorption energy", "adsorbate": "pyridine", "adsorbate_name": "pyridine", "adsorbate_formula": "C5H5N", "surface": "θ-TaN(0001), with a full layer of NH in the places of the next N", "series": ["Adsorption of pyridine on NHx-ended nitrides, changing the nitride"], "definition": "The energy of the slab with one adsorbate, less those of the relaxed clean slab and the free adsorbate, so that a negative one means binding. It has no zero-point, thermal or spin–orbit term.", "method": "Plane-wave PAW DFT, with a dipole correction and Gaussian smearing of 0.2 eV, extrapolated to none. r²SCAN+rVV10 relaxed the slabs at a cutoff of 570 eV with a shifted 2×2 mesh, and their energies are single points with a shifted 3×3 mesh. rev-vdW-DF2 and vdW-DF2 each relaxed the lowest structure and its references again, with no search of its own (so a looser form may be lower in it) and with the slab scaled to its own lattice, at 510 eV (570 for vdW-DF2). The free adsorbate is in a box, at Γ with 0.01 eV of smearing, relaxed from a conformer that the learned potential OrbMol chose. The DFT code's cutoffs are the middle of a smooth edge, and its single points have its search for lower electronic states. The slab's runs have no spin.", "slab": "The slab was cut from the bulk crystal, with 7 atomic layers, and Ta outermost on both sides. The lowest 3 are held at the bulk's places. Its cell has 48 Ta, 48 N and 12 H, and one adsorbate on one side, which is 1.12 per nm².", "search": "The learned potential PET-MAD with D3 and another learned potential proposed poses from 240 starts and 64 further moves. DFT took a few steps in 10 trials, and went on to relax 4. The search was for the whole molecule, and didn't look for its reactions, whose products may lie much lower. Starts were put in contact, so a barrier may lie between the gas and a structure here.", "known_errors": "This sort of face wasn't checked against measurements. On others r²SCAN+rVV10 mostly bound small adsorbates too strongly, with mean errors of 23% for atoms, radicals and CO on bare metals, 31% for other molecules there and 41% on bare conducting compounds. Against the RPA on its own structures, on Cu, Ru, Mo and TiN, r²SCAN+rVV10 bound molecules more strongly by 0.42 eV on average (44%, in 38 cases), and atoms and radicals by 0.45 eV (12%, in 17). rev-vdW-DF2 did so by 21% and 13%. In 70 random cases, two searches that were at least as thorough as this one differed by over 0.05 eV in five (by up to 1.2 eV, or about 50%), and in a sixth only one of them found a minimum with the molecule whole. So a lower structure is missed in a few per cent or more. In 25 cases, 1.3 to 2 times the area moved the energy by 0.02 eV on average (1%), and 0.19 at most. On ten metallic faces two more held layers moved CO's and O's energies by 0.06 eV on average (2%), and by 0.13 at most.", "notes": ["θ-TaN has the structure of WC, and isn't the usual hexagonal phase, ε. Barrier films are mostly cubic or amorphous. The full, ordered layer is an idealised ending."], "adsorption_energy_eV": {"r²SCAN+rVV10": -0.49, "rev-vdW-DF2": -0.42, "vdW-DF2": -0.44}, "agreement": "The 3 functionals agree on the sign. They span 0.07 eV, or 14% of r²SCAN+rVV10's value.", "in_r²SCAN+rVV10": {"geometry": {"about": "A bond here is a distance within 0.4 Å of the sum of two covalent radii, or 0.3 Å with H.", "binding": "No atom of it is within bonding distance of the surface, and it has no ordinary hydrogen bond.", "pair_that_comes_nearest_to_a_bond_ang": {"adsorbate C to surface H": 2.61}, "height_of_its_lowest_N_over_the_outermost_N_ang": 3.21, "largest_move_in_the_slab_but_for_H_ang": {"N": 0.02}, "shortest_distance_to_its_periodic_images_ang": 5.27}, "parts_of_the_energy_eV": {"straining_the_slab": 0.01, "straining_the_adsorbate": 0.0, "between_its_periodic_images_without_the_slab": -0.01, "joining_the_two_in_those_shapes": -0.49}, "rVV10's_term_within_the_whole_eV": -0.36, "bader_charges_e": {"net_on_the_adsorbate's_atoms": 0.0}, "dipole_of_the_free_adsorbate_debye": 2.27, "work_function_clean_and_covered_eV": [2.97, 2.94], "other_relaxed_structures": [{"binding": "No atom of it is within bonding distance of the surface. It accepts 1 hydrogen bond.", "energy_from_the_same_zero_eV": -0.48}], "structure": {"about": "In Å, from the slab's nearest atom, with z along the outward normal.", "cell_ang": [[10.15, 0.0, 0.0], [-5.075, 8.79, 0.0], [0.0, 0.0, 32.0]], "adsorbate": ["C 0.70 -4.08 2.32", "C 1.37 -2.86 2.29", "C 0.63 -1.69 2.23", "N -0.71 -1.66 2.20", "C -1.34 -2.83 2.23", "C -0.69 -4.06 2.30", "H 1.24 -5.01 2.36", "H 2.45 -2.82 2.30", "H 1.13 -0.73 2.19", "H -2.43 -2.79 2.20", "H -1.26 -4.98 2.31"], "nearest_atoms_of_the_slab": ["H 0.00 0.00 0.00", "H -2.42 -1.40 0.00", "H 0.06 -2.90 -0.02", "H -2.46 -4.36 0.00", "H 2.58 -1.45 0.00", "H 0.06 -5.82 0.00", "H 2.59 -4.36 0.00", "H -5.01 -2.90 0.01", "H 2.59 1.49 0.01", "N 0.05 0.02 -1.01", "N -2.48 -1.44 -1.01", "N 0.06 -2.91 -1.03", "H 2.61 -7.32 0.00", "N -2.48 -4.37 -1.01", "N 2.59 -1.45 -1.01", "N 2.59 -4.37 -1.01", "N 0.06 -5.84 -1.01"]}}, "as_the_other_functionals_relaxed_it": {"rev-vdW-DF2": {"lattice_longer_by_percent": 0.3, "binding": "No atom of it is within bonding distance of the surface. It accepts 1 hydrogen bond.", "distance_from_its_C_to_H_ang": 2.46}, "vdW-DF2": {"lattice_longer_by_percent": 2.7, "distance_from_its_N_to_H_ang": 2.42}}, "orbital_levels_from_the_vacuum_eV": {"about": "An empty level within 1.2 eV of the vacuum is left out.", "r²SCAN+rVV10": {"free_adsorbate": {"highest_filled": -6.22, "lowest_empty": -1.66}}}, "runs_below": "They are those on the slab with its adsorbate, and any that ran out of memory. The references' had like inputs, and are left out with their warnings. The first steps were stopped after six on purpose, which the DFT code can call a failure.", "run_times": ["relaxations with a learned potential, and not DFT (119 atoms): 39 s on one shared H100.", "search for poses with the learned potential PET-MAD-S 1.6.0 and D3 (119 atoms): 1,758 s on 16 vCPUs (AMD EPYC).", "r²SCAN+rVV10 first steps from several poses in the DFT code, 3 runs (119 atoms): 760 to 1,725 s each on 8 vCPUs (AMD EPYC).", "r²SCAN+rVV10 relaxation, 4 runs (119 atoms): 124 to 1,158 s each on 8 vCPUs (AMD EPYC).", "run in the DFT code that needed more memory, 2 runs: 1,245 to 1,282 s each on 8 vCPUs (AMD EPYC).", "r²SCAN+rVV10 single point (119 atoms): 628 s on 16 vCPUs (AMD EPYC).", "r²SCAN+rVV10 single point, 3 runs (119 atoms): 891 to 1,147 s each on 8 vCPUs (AMD EPYC).", "rev-vdW-DF2 relaxation (119 atoms): 1,045 s on 8 vCPUs (AMD EPYC).", "rev-vdW-DF2 single point (119 atoms): 272 s on 8 vCPUs (AMD EPYC).", "vdW-DF2 relaxation (119 atoms): 1,755 s on 8 vCPUs (AMD EPYC).", "vdW-DF2 single point (119 atoms): 317 s on 8 vCPUs (AMD EPYC)."]}